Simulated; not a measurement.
{"formula": "Ba4RhPt", "space_group": "P2_1/c", "property": "electric field gradients and quadrupole couplings", "method": {"name": "r²SCAN", "program": "our DFT code", "known_error": "In our tests on 74 crystals, none a known magnet or with a U, 83 quadrupole couplings lay typically 10% from the measured ones, but small ones can be far off, and in four salts with nearly degenerate d orbitals Fe's Mössbauer splittings were mostly 1.6 to 3 times too large."}, "notes": ["The gradients are for atoms at rest. Vzz is the tensor's principal value of largest size. A coupling is the size of eQVzz/h, for the isotope's tabulated quadrupole moment Q (Stone, IAEA, INDC(NDS)-0833, 2021). A site's number counts its element's sites in the structure's order. The gradients are calculated with harder PAW data than usual, which can change the gradients at elements other than Pt by about a tenth.", "Spin–orbit coupling is left out, which can move the gradients at and beside Pt. In our tests it moved some heavy elements' by next to nothing, and Bi's in Bi₂Se₃ by over half.", "The gradient at Pt is what is left of large parts that cancel. In our repeats of gradients over 0.3 × 10²¹ V/m² that passed our other checks, our DFT code's and VASP's sizes differed by over a quarter at 3 of 36 sites of Pd and 12 of 55 of Pt.", "The gradients are those of the magnetic state, whose order, uneven filling of the orbitals or slight distortion can give a site a gradient or an asymmetry that the structure's symmetry forbids. Where it makes a site's atoms differ, the largest is given. An NQR line leaves out the hyperfine field of that order, which would split it."], "caution": "Some of these results are doubtful; see the notes after them.", "structure": {"cell": {"a": 8.722, "b": 7.415, "c": 8.732, "beta": 116.18}, "sites": [["Ba", "4e", 0.1453, 0.2009, 0.3465], ["Ba", "4e", 0.3455, 0.6916, 0.6435], ["Rh", "2a", 0, 0, 0], ["Pt", "2d", 0.5, 0, 0.5]], "relaxed_in": "r²SCAN", "starting_structure": "a calculated one from the Alexandria database"}, "values": {"sites": {"Ba1": {"Vzz_1e21_V_per_m2": 4.83, "asymmetry": 0.58, "isotope": "137Ba", "quadrupole_coupling_size_MHz": 27.5, "highest_NQR_line_MHz": 14.5}, "Ba2": {"Vzz_1e21_V_per_m2": 5.11, "asymmetry": 0.95, "isotope": "137Ba", "quadrupole_coupling_size_MHz": 29.1, "highest_NQR_line_MHz": 16.6}, "Rh": {"Vzz_1e21_V_per_m2": -1.6, "asymmetry": 0.68}}}, "ground_state": {"method": "r²SCAN", "program": "our DFT code", "energy_above_hull_meV_per_atom": 22, "magnetic_order": "ferromagnetic", "kind_of_order_is_decided_in_this_method": false}, "notes_on_the_results": {"notes": ["By Löwdin's projections, Pt's d orbitals hold 9.22 electrons, and dxy + dx²−y² − (dxz + dyz)/2 − dz² is −0.01, with z along the axis of Vzz. These counts move charge from anions to cations, so they compare only between sites with like neighbours, and to about 0.03 electron. A positive imbalance makes Vzz more positive, but uneven p orbitals, which aren't counted, often outweigh it.", "At Ba1, Ba2 and Rh, a coarser mesh of k-points may change the gradient by up to a quarter, or by 0.04 × 10²¹ V/m² where it is small.", "Where the asymmetry is near 1, Vzz's sign and axis say little.", "The remaining notes are on the crystal's structure and ground state.", "The magnetic order is undecided, since a rougher run with opposed spins, which are slight within the atomic spheres, ended near or below parallel spins and wasn't followed up. DFT often gives a metal weak moments that the real one lacks, so this one's may not be real."]}, "run_times": {"this_property": ["Our DFT code, r²SCAN single point with electric field gradients, 2 runs (12 atoms, spin-polarised, 800 eV cutoff): 3.0 min (192 k-points) and 6.3 min (360 k-points) on 16 vCPUs (AMD EPYC).", "Our DFT code, r²SCAN single point (12 atoms, 192 k-points, spin-polarised): 1.9 min on 16 vCPUs (AMD EPYC).", "Together these used 3.0 vCPU-hours."]}}